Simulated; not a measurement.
{"subject": "A step of wet etching: the Si–Si bond of SiHF₂–SiH₃, attacked in water by H₂O₂, as an oxidant, with 3 further water molecules", "context": "The cluster is a free molecule that stands for one site of silicon, with no lattice to hold it. The etchant is met in peroxide baths. Clusters and etchants are crossed systematically, so this needn't be a workable etch, and one step's rate isn't a film's etch rate.", "cluster_smiles": "F[SiH:1](F)[SiH3:2]", "etchant_smiles": "[OH:3][OH:4]", "numbered_atoms": "1 is the centre, 2 leaves it, and 3 or an atom like it attacks, and parts from 4. Protons on N, O, S and halogens are free to move, so the names are of the starting forms.", "total_charge": 0, "method": {"search": "A learned potential (OrbMol-v2), with a correction for the solvent that we fitted to DFT, searched at random for the complexes, intermediates and saddles, with protons passing directly or by way of the other molecules. It kept only paths on which the named etchant breaks the named bond, though a water may bind the centre too, and which leave the cluster's other bonds whole. So an attack by another of the molecules, on another bond or on a capping group may be faster. Most of that search ran on a quicker network that we taught to copy the potential, which then refined the lowest. All structures are closed shells, so no path by way of radicals, or of the solid's own electrons and holes, was searched.", "structures_and_vibrations": "B3LYP-D4 in PySCF, in a C-PCM continuum of water with SMD's radii (but at least 2 Å for metals), then converged the lowest candidates, followed each saddle downhill to both its ends by relaxations in short steps, and gave the vibrations, by differences of its forces. Its basis is def2-SVP on H to F, and def2-TZVP on heavier atoms without the main groups' f functions, with diffuse functions on N, chalcogens and halogens. Every structure, vibration and energy here is from DFT or beyond. ", "energies": "Final energies are single points by PySCF, in the def2-TZVPD basis with density fitting, in SMD's continuum of water at 25 °C, with SMD18's radii for Br and I and at least 2 Å for each metal. Elements past Kr have def2's scalar-relativistic core potentials, and there is no other relativity, no spin–orbit coupling and no counterpoise correction. The second continuum is C-PCM, with 1.2 times the van der Waals radii (1.32 Å for H, and at least 2.4 Å for metals) and no surface tensions. The values in a vacuum are on the same structures. There most ions with two or more negative charges don't bind their last electrons, which only the basis holds in. CCSD(T) is a composite estimate of its basis limit in a vacuum, with ωB97M-V's solvation energy added: Hartree–Fock in quadruple zeta, MP2's correlation extrapolated from triple and quadruple zeta (both by PySCF), and Psi4's DLPNO-CCSD(T) less its local MP2 in triple zeta, with its normal cut-offs, but for a tight one on pairs and looser ones on triples. The bases are jun-cc-pV(n+d)Z for H, B to F and Al to Cl, cc-pwCVnZ for the d block, and aug-cc-pwCVnZ less its highest diffuse shell for the heavier p block, with core potentials from Cu on. The d block's outer cores and the heavier p block's d shells are correlated, and other cores are frozen. On 14 small reactions of ours, the local approximation was 0.014 eV (0.6% of their mean size) from canonical CCSD(T) on average, and at most 0.04 eV (3%), and bound every complex a little too weakly.", "charges_and_bond_orders": "Charges, Wiberg's bond orders (both in intrinsic atomic orbitals) and frontier levels are ωB97M-V's in SMD. Atoms are numbered by their lines in that point's own structure, and angles are in degrees.", "free_energies": "A free energy adds to each method's energy the zero-point and thermal terms of a rigid rotor and harmonic oscillator, with Grimme's free-rotor entropy for soft modes, at 1 mol/L. Each state is the lowest arrangement that was found for it, with no symmetry number or entropy of conformers, so values are for one bond. Changes of conformer and of hydrogen bonds, the moves of protons away from an intermediate's centre or within the reactants' and products' complexes, and a metal's uptake of water are all taken to be fast.", "barriers_and_rates": "The barrier is the largest rise in free energy along the path, from the separate reactants, their complex, or any intermediate that is reached before that rise's top. B3LYP-D4, with estimated thermal terms, judges which minima off the path are so reached. But where such a minimum seemed deep enough to raise the barrier, and its way in lay within about 30 kJ/mol of that top, ωB97M-V at 25 °C settles it for all methods. Every method's barrier is along the path that is lowest by ωB97M-V, which needn't be its own lowest. Rates are Eyring's, with no tunnelling or recrossing. The continuum is that of pure water at 25 °C at every temperature, which is a rough stand-in for a hot or concentrated bath, and its own entropy is counted in the energy. Bringing molecules together costs a gas's entropy here, so a barrier from the separate reactants probably grows too fast with temperature, by roughly 15 kJ/mol in 100 K, and these rates give no reliable activation energy."}, "known_errors": "These calculations missed their check against measurements, in every method. On 31 measured rates of molecules in water, ωB97M-V's barriers are 13 kJ/mol (17%) off on average, which is over a hundredfold in rate. It orders 49 of 53 clearly different pairs of molecules' rates rightly, but its differences are about as far off as the measured ones are large. Against 19 etch rates of Si, Ge and their compounds, each taken as one site's barrier, it's 27 kJ/mol (30%) off, and orders only 16 of 21 clear pairs rightly, so it doesn't predict selectivities. Its 22 activation energies are 30 kJ/mol (51%) too low on average. No molecule tested an oxidation, fluoride's attack on Si, or any bond of Si or Ge but Si–O, and nothing tested HfO₂, ZrO₂, a low-k film or any III–V compound but AlN. For Si–Si and Si–H bonds, ωB97M-V's barriers are 4 kJ/mol (5%) off on average against five etch rates of silicon, in baths with no oxidant. In our oxidations by peroxides, ωB97M-V is on average 14 kJ/mol (about 12% of the barrier) above CCSD(T) at 100 highest saddles whose O–O is over 1.7 Å, by up to 49, but on average level with it at 292 shorter ones. So a barrier with a long O–O is probably too high, and its choice between two mechanisms with unlike O–O lengths is unreliable. The products' complex is the lowest oxidised form that was found, which may lie further steps beyond the last saddle. In our own tests, three new searches in place of the one, with an earlier and less thorough way of following them up, moved 102 barriers by 4 kJ/mol (6%) on average, 13 of them by over 10, and by at most 26. Converging and vibrating the structures again in a triple-zeta basis on every atom moved 21 smaller cases' barriers by 1.2 kJ/mol (1.4%) on average, and by at most 4. The forces leave out the grid's response. Adding it, on a finer grid, moved 34 structures' free energies by 0.3 kJ/mol on average (0.4% of a typical barrier), and by at most 3.", "separate_reactants": {"about": "The zero of every level is the cluster alone at 1 mol/L, and the etchant together with its waters at 1 mol/L, each in the continuum.", "cluster": {"centre": "Si2", "centre's_charge": 1.35, "centre's_neighbours": [{"atoms": "Si2–Si4", "group": "SiH₃, which leaves", "length_ang": 2.346, "bond_order": 0.95, "charge": 0.35}, {"atoms": "Si2–F1", "group": "F", "length_ang": 1.621, "bond_order": 0.63, "charge": -0.59, "hydrogen_bonds_accepted": 0, "angle_from_the_leaving_atom": 110}, {"atoms": "Si2–F3", "group": "F", "length_ang": 1.621, "bond_order": 0.63, "charge": -0.59, "hydrogen_bonds_accepted": 0, "angle_from_the_leaving_atom": 109}, {"atoms": "Si2–H5", "group": "H", "length_ang": 1.476, "bond_order": 0.89, "charge": -0.18, "angle_from_the_leaving_atom": 119}], "highest_filled_eV": -10.514, "lowest_empty_eV": 1.002}, "etchant_with_its_waters": {"molecules": "H₂O₂ + 3 H₂O", "highest_filled_eV": -10.452}}, "mechanism": "oxidation in several steps", "lowest_path_found": [{"point": "the reactants' complex", "molecules": "Si₂H₄F₂ + H₂O₂ + 3 H₂O", "free_energy_at_25_C_kJ_per_mol": {"ωB97M-V": 25.2, "PBE0-D3(BJ)": 27.9, "r²SCAN-D4": 23.6, "LC-ωPBE-D3(BJ)": 29.5, "CCSD(T)": 30.7, "ωB97M-V in C-PCM": 24.7}, "energy_without_thermal_terms_by_ωB97M-V_kJ_per_mol": -27.6, "centre": "Si2", "centre's_charge": 1.31, "centre's_neighbours": [{"atoms": "Si2–Si4", "group": "SiH₃, which leaves", "length_ang": 2.345, "bond_order": 0.95, "charge": 0.35}, {"atoms": "Si2–F1", "group": "F", "length_ang": 1.632, "bond_order": 0.6, "charge": -0.58, "hydrogen_bonds_accepted": 1, "angle_from_the_leaving_atom": 112}, {"atoms": "Si2–F3", "group": "F", "length_ang": 1.638, "bond_order": 0.59, "charge": -0.6, "hydrogen_bonds_accepted": 0, "angle_from_the_leaving_atom": 106}, {"atoms": "Si2–H10", "group": "H", "length_ang": 1.472, "bond_order": 0.88, "charge": -0.18, "angle_from_the_leaving_atom": 123}]}, {"point": "saddle 1", "what": "Between the two ends of its descents, Si2–O5 forms and H14 moves from O5 to O8.", "unstable_mode_per_cm": "383i", "that_mode_mostly_changes": ["O8–H14", "O5–H14"], "free_energy_at_25_C_kJ_per_mol": {"ωB97M-V": 34.5, "PBE0-D3(BJ)": 32.4, "r²SCAN-D4": 21.7, "LC-ωPBE-D3(BJ)": 35.6, "CCSD(T)": 45.3, "ωB97M-V in C-PCM": 39.6}, "energy_without_thermal_terms_by_ωB97M-V_kJ_per_mol": -15.8, "centre": "Si2", "centre's_charge": 1.3, "centre's_neighbours": [{"atoms": "Si2–Si4", "group": "SiH₃, which leaves", "length_ang": 2.357, "bond_order": 0.91, "charge": 0.31}, {"atoms": "Si2–F1", "group": "F", "length_ang": 1.654, "bond_order": 0.58, "charge": -0.59, "hydrogen_bonds_accepted": 1, "angle_from_the_leaving_atom": 117}, {"atoms": "Si2–F3", "group": "F", "length_ang": 1.693, "bond_order": 0.51, "charge": -0.64, "hydrogen_bonds_accepted": 0, "angle_from_the_leaving_atom": 93}, {"atoms": "Si2–O5", "group": "OH(O)", "length_ang": 1.983, "bond_order": 0.36, "charge": -0.42, "hydrogen_bonds_accepted": 0, "angle_from_the_leaving_atom": 86}, {"atoms": "Si2–H10", "group": "H", "length_ang": 1.473, "bond_order": 0.87, "charge": -0.2, "angle_from_the_leaving_atom": 128}], "other_changing_bonds": [{"atoms": "O5–H14", "length_ang": 1.164, "bond_order": 0.47}, {"atoms": "O8–H14", "length_ang": 1.267, "bond_order": 0.37}]}, {"point": "intermediate 1", "what": "an adduct", "molecules": "Si₂H₅O₂F₂⁻ + H₃O⁺ + 2 H₂O", "free_energy_at_25_C_kJ_per_mol": {"ωB97M-V": 31.0, "PBE0-D3(BJ)": 28.5, "r²SCAN-D4": 18.4, "LC-ωPBE-D3(BJ)": 32.5, "CCSD(T)": 42.5, "ωB97M-V in C-PCM": 41.0}, "energy_without_thermal_terms_by_ωB97M-V_kJ_per_mol": -22.4, "centre": "Si2", "centre's_charge": 1.31, "centre's_neighbours": [{"atoms": "Si2–Si4", "group": "SiH₃, which leaves", "length_ang": 2.365, "bond_order": 0.89, "charge": 0.29}, {"atoms": "Si2–F1", "group": "F", "length_ang": 1.723, "bond_order": 0.47, "charge": -0.66, "hydrogen_bonds_accepted": 0, "angle_from_the_leaving_atom": 89}, {"atoms": "Si2–F3", "group": "F", "length_ang": 1.671, "bond_order": 0.56, "charge": -0.59, "hydrogen_bonds_accepted": 1, "angle_from_the_leaving_atom": 119}, {"atoms": "Si2–O6", "group": "O(O)", "length_ang": 1.838, "bond_order": 0.48, "charge": -0.52, "hydrogen_bonds_accepted": 1, "angle_from_the_leaving_atom": 87}, {"atoms": "Si2–H10", "group": "H", "length_ang": 1.48, "bond_order": 0.86, "charge": -0.21, "angle_from_the_leaving_atom": 129}]}, {"point": "saddle 2", "what": "Between the two ends of its descents, Si4–O6 forms, Si2–Si4 breaks, O5–O6 breaks and H19 moves from O8 to O5.", "unstable_mode_per_cm": "311i", "that_mode_mostly_changes": ["O5–O6", "Si4–O6"], "free_energy_at_25_C_kJ_per_mol": {"ωB97M-V": 61.0, "PBE0-D3(BJ)": 47.9, "r²SCAN-D4": 18.4, "LC-ωPBE-D3(BJ)": 76.2, "CCSD(T)": 64.9, "ωB97M-V in C-PCM": 70.4}, "energy_without_thermal_terms_by_ωB97M-V_kJ_per_mol": 8.2, "centre": "Si2", "centre's_charge": 1.42, "centre's_neighbours": [{"atoms": "Si2–Si4", "group": "SiH₃, which leaves", "length_ang": 2.448, "bond_order": 0.71, "charge": 0.28}, {"atoms": "Si2–F1", "group": "F", "length_ang": 1.667, "bond_order": 0.54, "charge": -0.59, "hydrogen_bonds_accepted": 1, "angle_from_the_leaving_atom": 93}, {"atoms": "Si2–F3", "group": "F", "length_ang": 1.702, "bond_order": 0.49, "charge": -0.62, "hydrogen_bonds_accepted": 0, "angle_from_the_leaving_atom": 168}, {"atoms": "Si2–O6", "group": "O(O)", "length_ang": 1.702, "bond_order": 0.68, "charge": -0.57, "hydrogen_bonds_accepted": 0, "angle_from_the_leaving_atom": 75}, {"atoms": "Si2–H10", "group": "H", "length_ang": 1.489, "bond_order": 0.82, "charge": -0.23, "angle_from_the_leaving_atom": 97}], "other_changing_bonds": [{"atoms": "Si4–O6", "length_ang": 2.601, "bond_order": 0.12}, {"atoms": "O5–O6", "length_ang": 1.583, "bond_order": 0.84}, {"atoms": "O5–H19", "length_ang": 1.557, "bond_order": 0.17}, {"atoms": "O8–H19", "length_ang": 1.025, "bond_order": 0.66}]}, {"point": "the products' complex", "molecules": "Si₂H₆O₂F₂ + 3 H₂O", "free_energy_at_25_C_kJ_per_mol": {"ωB97M-V": -524.9, "PBE0-D3(BJ)": -498.4, "r²SCAN-D4": -517.7, "LC-ωPBE-D3(BJ)": -513.0, "CCSD(T)": -527.8, "ωB97M-V in C-PCM": -527.7}, "energy_without_thermal_terms_by_ωB97M-V_kJ_per_mol": -586.8, "centre": "Si2", "centre's_charge": 1.74, "centre's_neighbours": [{"atoms": "Si2–Si4", "group": "SiH₃(O), which leaves", "length_ang": 3.157, "bond_order": 0, "charge": 1.04}, {"atoms": "Si2–F1", "group": "F", "length_ang": 1.634, "bond_order": 0.6, "charge": -0.6, "hydrogen_bonds_accepted": 0}, {"atoms": "Si2–F3", "group": "F", "length_ang": 1.682, "bond_order": 0.53, "charge": -0.64, "hydrogen_bonds_accepted": 0}, {"atoms": "Si2–O5", "group": "OH₂", "length_ang": 1.956, "bond_order": 0.37, "charge": -0.72, "hydrogen_bonds_accepted": 0}, {"atoms": "Si2–O6", "group": "O(Si)", "length_ang": 1.637, "bond_order": 0.71, "charge": -1.02, "hydrogen_bonds_accepted": 0}, {"atoms": "Si2–H10", "group": "H", "length_ang": 1.467, "bond_order": 0.83, "charge": -0.23}]}], "barrier": {"at_25_C_kJ_per_mol": {"ωB97M-V": 61.0, "PBE0-D3(BJ)": 47.9, "r²SCAN-D4": 23.6, "LC-ωPBE-D3(BJ)": 76.2, "CCSD(T)": 64.9, "ωB97M-V in C-PCM": 70.4}, "range_over_the_methods_kJ_per_mol": 52.6, "that_range_as_percent_of_ωB97M-V's_barrier": 86, "by_ωB97M-V_it_runs": "from the separate reactants to saddle 2", "its_parts_by_ωB97M-V_kJ_per_mol": {"energy_in_a_vacuum": -16.5, "the_continuum": 24.7, "zero_point_energy": 0.6, "thermal_enthalpy": -1.4, "minus_T_times_entropy": 53.6}, "the_same_rise_by_the_structures'_B3LYP-D4_kJ_per_mol": 54.3}, "rates": [{"celsius": 25, "barrier_by_ωB97M-V_kJ_per_mol": 61.0, "log10_of_the_rate_per_second_with_1_mol_per_L_of_etchant": {"ωB97M-V": 2.1, "PBE0-D3(BJ)": 4.4, "r²SCAN-D4": 8.7, "LC-ωPBE-D3(BJ)": -0.6, "CCSD(T)": 1.4, "ωB97M-V in C-PCM": 0.5}, "log10_of_the_dilute_rate_constant_from_the_separate_reactants_by_ωB97M-V_L_per_mol_s": 2.1}, {"celsius": 80, "barrier_by_ωB97M-V_kJ_per_mol": 71.5, "log10_of_the_rate_per_second_with_1_mol_per_L_of_etchant": {"ωB97M-V": 2.3, "PBE0-D3(BJ)": 4.2, "r²SCAN-D4": 8.1, "LC-ωPBE-D3(BJ)": 0.1, "CCSD(T)": 1.7, "ωB97M-V in C-PCM": 0.9}}], "net_reaction": {"about": "That bond's reaction with the neutral reagent, between separate molecules in the continuum with no explicit water, each at 1 mol/L but for water, which is pure. The path's own products may differ from these, as by taking up water. Against eight measured equilibria, ωB97M-V's net reactions are 28 kJ/mol (109%) too favourable for the four in which HF replaces a borate's OH, and 6 (47%) off on average for the rest.", "smiles": "F[SiH](F)[SiH3] + OO >> F[SiH](F)O[SiH3] + O", "free_energy_at_25_C_kJ_per_mol": {"ωB97M-V": -552.1, "PBE0-D3(BJ)": -526.7, "r²SCAN-D4": -542.3, "LC-ωPBE-D3(BJ)": -540.4, "CCSD(T)": -564.0, "ωB97M-V in C-PCM": -554.6}, "energy_without_thermal_terms_by_ωB97M-V_kJ_per_mol": -567.7}, "other_saddles_or_held_points": {"about": "These are the structures' own B3LYP-D4 energies, with no thermal terms, above the reactants' complex. None is on the paths above.", "list": [{"between": ["the reactants' complex", "the products' complex"], "is_a_saddle": true, "energy_kJ_per_mol": 52.9, "changing_bonds_ang": ["Si–Si 2.49", "Si–O 2.89", "Si–O 2.54", "O–O 1.66"]}]}, "starts_in_the_search": 9039, "series": ["Si–SiH₃, with H or F on the centre, in which what changes is the number of F groups on the centre", "SiHF₂–SiH₃ with each etchant"], "structures_ang": {"the separate cluster": ["F 0.744 1.172 1.769", "Si -0.167 1.025 0.436", "F 0.447 2.118 -0.592", "Si 0.087 -1.126 -0.465", "H -1.520 1.492 0.795", "H -0.664 -1.192 -1.743", "H 1.530 -1.375 -0.700", "H -0.457 -2.113 0.500"], "the reactants' complex": ["F 1.023 -1.307 0.550", "Si -0.330 -2.190 0.317", "F 0.227 -3.684 0.690", "Si -0.957 -2.270 -1.941", "O -1.123 1.121 -1.034", "O -1.409 0.152 -0.008", "O 1.491 2.604 1.435", "O -0.882 1.504 2.193", "O 1.598 1.066 -0.873", "H -1.283 -1.908 1.403", "H -2.403 -1.968 -2.069", "H -0.690 -3.632 -2.473", "H -0.160 -1.284 -2.710", "H -0.131 1.122 -1.068", "H -1.264 0.672 0.844", "H 1.652 2.101 0.604", "H 2.233 2.375 2.016", "H -1.505 2.226 2.365", "H -0.019 1.946 1.983", "H 2.171 1.204 -1.644", "H 1.761 0.152 -0.580"], "saddle 1": ["F 0.959 0.900 1.348", "Si 0.624 -0.661 1.783", "F 0.683 -0.316 3.439", "Si -1.645 -1.294 1.869", "O 0.524 -1.096 -0.149", "O 1.806 -1.011 -0.814", "O 1.335 0.644 -3.136", "O -0.858 0.260 -1.618", "O -1.243 2.281 0.101", "H 1.807 -1.538 1.785", "H -2.305 -1.423 0.545", "H -2.396 -0.299 2.680", "H -1.730 -2.610 2.560", "H -0.170 -0.466 -0.839", "H 1.951 -1.937 -1.085", "H 1.751 0.131 -2.413", "H 1.750 1.520 -3.095", "H -0.188 0.544 -2.294", "H -1.066 1.072 -1.077", "H -0.447 2.111 0.637", "H -1.139 3.188 -0.226"], "intermediate 1": ["F -0.804 -3.359 0.702", "Si -0.032 -1.858 1.047", "F -1.509 -1.167 1.414", "Si 0.725 -1.796 -1.192", "O 0.745 0.226 2.664", "O 0.811 -0.242 1.283", "O -2.528 1.046 0.054", "O -0.081 1.839 0.132", "O 0.848 2.198 -2.255", "H 0.646 -2.404 2.244", "H -0.444 -1.872 -2.113", "H 1.562 -3.002 -1.447", "H 1.531 -0.610 -1.587", "H 1.680 0.181 2.930", "H 1.425 2.977 -2.315", "H -3.155 1.578 0.571", "H -1.078 1.622 0.059", "H 0.344 0.995 0.557", "H 0.297 1.970 -0.805", "H -2.392 0.228 0.572", "H 1.410 1.448 -2.514"], "saddle 2": ["F -1.168 -1.673 -0.696", "Si 0.454 -1.573 -1.065", "F 0.859 -2.559 0.262", "Si 0.120 0.223 -2.695", "O 2.106 -0.380 0.932", "O 1.352 -0.262 -0.455", "O -1.828 -0.717 1.886", "O 0.198 0.845 2.154", "O -0.277 2.813 0.559", "H 0.868 -2.619 -2.040", "H -0.830 -0.267 -3.744", "H 1.357 0.629 -3.424", "H -0.489 1.476 -2.154", "H 1.993 -1.336 1.117", "H -1.845 -1.449 2.524", "H -1.736 -1.141 1.011", "H -0.452 2.466 -0.333", "H -0.604 0.207 2.086", "H 1.001 0.358 1.744", "H -0.007 1.638 1.539", "H -1.071 3.321 0.792"], "the products' complex": ["F 1.399 -1.801 -1.974", "Si -0.125 -1.242 -1.788", "F -0.795 -2.737 -2.172", "Si -1.272 -1.963 1.063", "O 0.746 0.486 -1.507", "O -0.651 -1.184 -0.239", "O -0.325 1.642 1.764", "O -1.057 2.268 -0.786", "O 2.063 0.467 0.855", "H -0.828 -0.546 -2.873", "H -0.265 -1.960 2.151", "H -1.625 -3.365 0.731", "H -2.487 -1.245 1.514", "H 1.329 0.491 -0.700", "H 0.070 1.213 -1.331", "H -0.147 2.347 2.405", "H 0.552 1.250 1.561", "H -0.855 3.192 -1.000", "H -0.862 2.170 0.181", "H 2.900 0.947 0.961", "H 2.237 -0.429 1.185"]}, "run_times": ["search by a learned potential (OrbMol-v2) plus a model of solvation, 3 runs (13 to 21 atoms): 121 to 971 s each on 16 vCPUs (AMD EPYC).", "convergence of saddles, with the descents to their ends, by B3LYP-D4 in C-PCM water, in PySCF, 5 runs (21 atoms): 149 to 1,150 s each on 8 vCPUs (AMD EPYC, Intel Xeon).", "relaxation of the lowest candidates by B3LYP-D4 in C-PCM water, in PySCF, 4 runs (21 atoms): 138 to 308 s each on 8 vCPUs (AMD EPYC, Intel Xeon).", "vibrations by B3LYP-D4 in C-PCM water, in PySCF, 6 runs (21 atoms): 336 to 527 s each on 16 vCPUs (AMD EPYC, Intel Xeon).", "def2-TZVPD single points in PySCF, in four functionals in SMD water, and in ωB97M-V also in C-PCM and a vacuum, 14 runs (3 to 21 atoms): 18 to 565 s each on 4 vCPUs (AMD EPYC, Intel Xeon).", "search by a learned potential (OrbMol-v2) plus a model of solvation, 4 runs (3 to 9 atoms): 10 to 161 s each on 4 vCPUs (AMD EPYC).", "relaxation of the lowest candidates by B3LYP-D4 in C-PCM water, in PySCF, 5 runs (3 to 13 atoms): 17 to 130 s each on 4 vCPUs (AMD EPYC, Intel Xeon).", "vibrations by B3LYP-D4 in C-PCM water, in PySCF, 5 runs (3 to 13 atoms): 7 to 184 s each on 4 vCPUs (AMD EPYC, Intel Xeon)."]}